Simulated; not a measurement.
{"material": "amorphous Ti₈₃Bi₁₇ oxide", "nominal_atomic_percent": {"Bi": 5.83, "O": 65.69, "Ti": 28.47}, "how_its_cells_were_made": "The learned potential PET-MAD-S 1.6 cooled 6 melts of about 102 atoms (starting temperature 2900 to 3400 K) at 64 to 75 K/ps, with its pressure corrected to DFT's, to 45% of their starting temperature, and then to 300 K in a few ps. VASP, in r²SCAN+rVV10 without spin, then relaxed each glass's atoms and volume at 0 K. Springs kept the hot anions from pairing. So fast a quench leaves more disorder than a real glass has, and the composition may really crystallise or unmix.", "cell": "Number 4 of 6. One cell's values scatter about the glass's.", "atoms_in_the_cell": {"Bi": 6, "O": 67, "Ti": 29}, "structure": {"method": "A learned potential's quench, last relaxed in r²SCAN+rVV10 by our DFT code.", "cubic_cell_side_angstrom": 10.607, "positions_angstrom": {"Bi": [[4.09, 4.39, 7.05], [3.61, 8.32, 1.5], [4.56, 8.87, 8.13], [6.79, 3.2, 3.91], [1.32, 9.66, 6.33], [1.5, 6.81, 8.92]], "O": [[3.44, 7.44, 3.7], [1.68, 10.01, 1.16], [2.71, 3.69, 8.51], [5.37, 2.59, 9.26], [4.82, 4.01, 3.1], [5.46, 1.45, 4.04], [6.43, 9.37, 1.32], [3.46, 7.07, 9.97], [0.78, 1.3, 6.05], [1.43, 3.37, 4.3], [6.4, 0.24, 9.48], [1.0, 8.05, 4.72], [9.87, 8.42, 2.86], [8.18, 1.13, 5.19], [6.16, 2.15, 6.77], [9.44, 9.96, 6.4], [1.56, 7.34, 1.65], [8.83, 9.79, 9.08], [0.16, 2.79, 9.45], [0.65, 0.37, 8.76], [3.3, 8.23, 6.06], [1.44, 2.9, 1.37], [2.68, 1.36, 10.08], [5.34, 5.27, 9.48], [5.87, 6.34, 7.13], [8.28, 2.46, 10.17], [7.56, 4.12, 1.98], [3.72, 3.67, 0.58], [3.92, 9.79, 10.08], [9.72, 3.49, 5.97], [4.98, 1.19, 1.12], [6.29, 5.3, 4.71], [5.63, 10.04, 5.62], [7.24, 8.84, 6.9], [3.61, 5.35, 4.99], [2.59, 6.05, 7.13], [0.73, 0.7, 3.56], [6.71, 7.84, 9.48], [4.74, 6.28, 1.66], [10.13, 5.64, 3.0], [0.63, 8.73, 9.96], [10.49, 7.55, 7.17], [3.5, 2.49, 5.83], [5.73, 7.61, 4.57], [10.08, 1.13, 0.86], [7.6, 4.12, 8.29], [7.57, 6.91, 2.31], [10.27, 5.05, 8.4], [9.57, 2.95, 3.21], [8.76, 5.79, 5.2], [0.58, 5.75, 5.36], [9.82, 4.22, 0.79], [2.92, 1.67, 2.94], [7.43, 1.55, 2.17], [7.24, 9.98, 3.56], [8.27, 6.68, 7.48], [8.81, 9.16, 0.85], [8.36, 8.12, 4.77], [2.37, 8.97, 8.28], [10.07, 6.72, 0.66], [8.8, 1.59, 7.92], [3.09, 0.02, 5.2], [1.82, 5.12, 10.53], [4.28, 0.4, 7.75], [4.43, 9.8, 3.03], [8.04, 5.57, 10.23], [2.35, 5.1, 2.57]], "Ti": [[10.43, 4.1, 4.35], [7.05, 6.74, 5.67], [2.37, 6.71, 5.34], [1.28, 1.07, 1.97], [6.82, 6.07, 8.75], [8.48, 5.58, 1.43], [9.55, 1.64, 6.26], [9.18, 4.09, 9.59], [2.11, 1.66, 4.73], [10.01, 7.19, 4.26], [4.65, 1.05, 9.99], [3.15, 3.44, 2.33], [0.03, 8.39, 1.05], [1.97, 3.15, 10.01], [4.37, 8.98, 4.67], [7.95, 8.66, 2.46], [0.93, 5.58, 1.51], [6.95, 2.38, 8.47], [4.8, 5.92, 3.67], [1.96, 10.12, 9.78], [8.9, 8.68, 7.64], [9.83, 1.13, 9.53], [4.77, 1.12, 6.12], [8.83, 2.48, 1.56], [9.82, 5.77, 6.81], [7.66, 9.93, 5.38], [7.28, 9.41, 10.25], [5.84, 0.43, 2.56], [4.08, 5.48, 0.14]]}}, "density": {"method": "The volume that VASP's r²SCAN+rVV10 gave after the learned potential's quench.", "known_error": "It was 4% from the measured density (root mean square) in 45 oxide glasses and dense films.", "g_per_cm3": 5.17}, "thermal_conductivity": {"method": "Calculated by the harmonic theory of Allen and Feldman, in r²SCAN+rVV10 without spin, by our plane-wave PAW DFT code. That relaxed the cell's atoms again at its volume, to 0.003 eV/Å, and found its force constants by perturbation theory, at 500 eV and Γ. They were interpolated to 4×4×4 wavevectors, with the long-ranged forces of the Born charges. A mode's diffusivity sums its couplings to the others by the heat flux, and we gave that sum's delta function a Gaussian's standard deviation of 1.2 meV, which is four spacings of the lower half of the modes. The modes have Bose–Einstein statistics, and the structure is frozen at every temperature. Anharmonicity, the long free paths of sound waves, any electrons' heat and a film's interfaces are left out.", "known_error": "It usually reads low, and it failed its check on films. For about 55 bulk oxide glasses at room temperature, it gave a median 0.8 of the measured value, and 0.65 to 1.1 for eight in ten. About a quarter of those were measured as diffusivities, which we multiplied by our own heat capacities. For 19 oxide and nitride films the median was 0.8 too, but that range was 0.5 to 1.6, and it predicted the changes between one laboratory's films no better than assuming none. In–Zn and In–Ga–Zn oxides read 0.45 to 0.75, and no oxide of Hf or Zr could be checked. Other temperatures are nearly unchecked, and the cold values can be much lower still, as Si₃N₄'s was at 100 K.", "cautions": ["Some of these results are doubtful; see the notes after them."], "at_300_k_w_per_m_k": 1.04, "along_x_y_and_z_at_300_k_w_per_m_k": [0.943, 1.14, 1.05], "by_temperature_w_per_m_k": {"100 K": 0.463, "150 K": 0.681, "200 K": 0.843, "250 K": 0.961, "300 K": 1.04, "400 K": 1.15, "500 K": 1.21, "600 K": 1.25}, "notes_on_the_results": {"cautions": ["In this cell, some interpolated modes away from Γ are imaginary, and are left out.", "In this cell, halving or doubling the Gaussian changes the value at 100 K by 10%."]}}, "dielectric_response": {"method": "Perturbation theory in r²SCAN+rVV10 by our DFT code, on a shifted 2×2×2 mesh, with the ions' part from the harmonic modes at Γ. One soft mode can dominate that part in a cell.", "known_error": "These weren't themselves checked against measurements. In 356 oxide cells both constants were a median 2% above those of a method in VASP, whose static constant erred by about 25% against measured oxides. That one was 1.6 to 1.8 times too high for five of nine films with much La or Zr, and only 0.4 to 0.6 of the four highest measured constants, those of Nb₂O₅, SrTa₂O₆, LaLuO₃ and a bismuth borate.", "electronic_dielectric_constant": 5.85, "static_dielectric_constant": 35.0, "mean_born_charges_e": {"Bi": 4.92, "O": -2.72, "Ti": 5.26}}, "run_times": ["r²SCAN+rVV10 relaxation, perturbation theory with a field and Allen–Feldman sums in our DFT code (102 atoms): 613 s on 16 vCPUs (AMD EPYC)."]}